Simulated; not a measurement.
{"formula": "KSb2(PO4)(SO4)2", "space_group": "P-1", "property": "Seebeck coefficient against doping and temperature", "of": {"carriers": "holes"}, "method": {"name": "Boltzmann equation at a constant relaxation time, on HSE06's bands with spin–orbit coupling, as our own script fitted them to its levels and r²SCAN's", "program": "The DFT code and BoltzTraP2 26.3.1", "known_error": "In our only tests with gaps over 1 eV in r²SCAN, on three oxides and TiCoSb, whose gaps reach 2.2 eV, it fell short of all 14 measured coefficients, typically by a third. Our checks add no k-points between the lines that a note describes, so a value can occasionally be off by several times what they show, above all where many bands cross near an edge, as in a supercell."}, "notes": ["Each mass is that of one parabolic band with as many holes and the same conductivity or Seebeck coefficient.", "The values without an axis are for grains of all orientations side by side. In so low a symmetry the axes are the conductivity's principal ones, which are found anew at each doping and temperature.", "While one sign of carrier conducts, the coefficient depends on how the relaxation time changes with energy, and not on its length. The second set of values has scattering in proportion to the density of states, which in doped crystals missed measurements by more, nearly always falling short, and sometimes had the wrong sign.", "Doping only moves the Fermi level in the static crystal's bands, which is crude at 10²¹ per cm³. Phonon drag and polarons are left out, and whether the crystal can be so doped or so heated isn't calculated.", "The remaining notes are on the crystal's structure and ground state.", "The gap in r²SCAN is typically 20 to 30% too narrow, by our tests."], "caution": "Some of these results are doubtful; see the notes after them.", "structure": {"cell": {"a": 5.175, "b": 7.951, "c": 12.629, "alpha": 82.52, "beta": 87.62, "gamma": 86.72}, "sites": [["K", "2i", 0.2266, 0.3402, 0.1492], ["Sb", "2i", 0.2799, 0.2332, 0.4622], ["Sb", "2i", 0.3121, 0.1968, 0.8324], ["P", "2i", 0.2336, 0.5347, 0.6429], ["S", "2i", 0.2027, 0.8882, 0.3399], ["S", "2i", 0.2395, 0.7791, 0.0188], ["O", "2i", -0.0018, 0.6904, 0.0577], ["O", "2i", 0.0137, 0.3478, 0.36], ["O", "2i", 0.0715, 0.1074, 0.6877], ["O", "2i", 0.2102, 0.4263, 0.7529], ["O", "2i", 0.2224, 0.8321, 0.4557], ["O", "2i", 0.243, 0.9445, 0.0569], ["O", "2i", 0.2493, 0.4357, 0.5476], ["O", "2i", 0.2708, 0.7799, 0.9042], ["O", "2i", 0.3135, 0.0559, 0.3112], ["O", "2i", 0.3543, 0.7611, 0.2803], ["O", "2i", 0.4643, 0.667, 0.072], ["O", "2i", 0.475, 0.6385, 0.6444]], "relaxed_in": "r²SCAN", "starting_structure": "a calculated one from the Materials Project"}, "values": {"net_doping_per_cm3": [1e+18, 1e+19, 1e+20, 1e+21], "seebeck_coefficient_microvolt_per_K": {"300 K": [715, 516, 319, 122], "600 K": [761, 562, 364, 162], "900 K": [787, 589, 390, 190]}, "seebeck_coefficient_with_scattering_by_density_of_states_microvolt_per_K": {"300 K": [678, 480, 287, 117], "600 K": [767, 568, 371, 181], "900 K": [806, 607, 409, 213]}, "seebeck_coefficient_by_axis_microvolt_per_K": {"best conducting": {"300 K": [720, 522, 324, 125], "600 K": [761, 563, 364, 161], "900 K": [784, 585, 386, 185]}, "second": {"300 K": [709, 510, 314, 123], "600 K": [774, 575, 377, 182], "900 K": [811, 612, 414, 216]}, "third": {"300 K": [702, 503, 305, 108], "600 K": [740, 541, 342, 135], "900 K": [760, 561, 362, 158]}}, "conductivity_over_relaxation_time_1e18_per_ohm_m_s": {"300 K": [0.006, 0.06, 0.6, 5.4], "600 K": [0.0047, 0.047, 0.46, 4.2], "900 K": [0.0039, 0.039, 0.39, 3.6]}, "conductivity_over_relaxation_time_by_axis_1e18_per_ohm_m_s": {"best conducting": {"300 K": [0.011, 0.11, 1.1, 10], "600 K": [0.009, 0.09, 0.9, 8.2], "900 K": [0.0075, 0.075, 0.75, 6.9]}, "second": {"300 K": [0.0039, 0.038, 0.38, 3.3], "600 K": [0.0031, 0.031, 0.3, 2.8], "900 K": [0.0028, 0.028, 0.28, 2.7]}, "third": {"300 K": [0.0029, 0.029, 0.28, 2.3], "600 K": [0.0019, 0.019, 0.19, 1.6], "900 K": [0.0014, 0.014, 0.14, 1.2]}}, "fermi_level_below_the_valence_band_top_eV": {"300 K": [-0.15, -0.09, -0.03, 0.05], "600 K": [-0.36, -0.24, -0.12, 0.02], "900 K": [-0.58, -0.4, -0.22, -0.02]}, "conductivity_mass_in_electron_masses": {"300 K": [4.7, 4.7, 4.7, 5.3], "600 K": [6.0, 6.0, 6.1, 6.7], "900 K": [7.2, 7.2, 7.3, 7.8]}, "seebeck_mass_in_electron_masses": {"300 K": [5.6, 5.5, 5.5, 4.6], "600 K": [4.0, 4.0, 3.9, 3.4], "900 K": [3.2, 3.2, 3.2, 2.9]}, "highest_power_factor_over_relaxation_time_1e10_W_per_m_K2_s": {"300 K": 9.4, "600 K": 11, "900 K": 13}, "doping_at_that_power_factor_per_cm3": {"300 K": 5e+20, "600 K": 7e+20, "900 K": 1e+21}, "seebeck_coefficient_at_that_power_factor_microvolt_per_K": {"300 K": 182, "600 K": 193, "900 K": 190}, "gap_of_these_bands_eV": 5.56}, "ground_state": {"method": "r²SCAN", "program": "dft", "energy_above_hull_meV_per_atom": 0, "magnetic_order": "none"}, "notes_on_the_results": {"notes": ["The bands are r²SCAN's, corrected by a fit to HSE06's own levels at 37 k-points. Near the edges the fit misses a point that is left out of it by about 2 meV, on average.", "The bands have a gap of 5.56 eV, against a gap of 4.70 eV in r²SCAN with spin–orbit coupling.", "The sums count the calculated bands' states within 1.2 eV of the band edges, with BoltzTraP2's limit on the Fermi function's argument (fd._FD_XMAX) set to 60. For the second set, our script finds the mean squared velocity at each energy in bins of 0.005 meV, on up to eight randomly shifted k-meshes.", "BoltzTraP2 interpolated the bands from 604 k-points that symmetry leaves distinct, and misses further points near the edges by about 1 meV. The crystal's lattice planes lie up to 12.5 Å apart, so each k-point near a band edge was put on a line of 12 across the zone, at right angles to those planes. As a check, the sums were repeated with lines of half as many, and with a Fourier series that is smoother from one line to the next, each time with other random shifts. That changes the given tables of Seebeck coefficients and conductivities by 3% or less, with a coefficient's size taken as at least 86 μV/K and at most 500.", "The highest power factor is sought among the dopings of 10¹⁷ to 10²¹ per cm³ that give the coefficient the carriers' own sign, and leave the Fermi level within 0.5 eV of the gap. At 900 K it is still rising at one of those limits."]}, "run_times": {"this_property": ["r²SCAN+SOC single point with band energies, 7 runs (36 atoms, 24 k-points): from 39 s (bands at 7 k-points) to 3.2 min (bands at 58 k-points) on 16 vCPUs (Intel Xeon), summing to 13 min.", "Gaussian-process model of a hybrid's correction to the bands, 3 runs: 2 s each on 4 vCPUs (Intel Xeon), summing to 6 s.", "HSE06+SOC single point with band energies, 5 runs (36 atoms, 12 k-points, bands at 6 k-points, light settings): 3.0 to 3.5 min each on 32 vCPUs (Intel Xeon), summing to 17 min.", "r²SCAN+SOC single point with band energies, 6 runs (36 atoms, 24 k-points, bands at 61 k-points): 74 s to 3.9 min each on 16 vCPUs (Intel Xeon), summing to 17 min.", "BoltzTraP2, band interpolation and Boltzmann transport, 3 runs (36 atoms, 17 bands): from 28 s to 35 s (both of those: 604 irreducible k-points) on 4 vCPUs (Intel Xeon), summing to 92 s.", "Together these used 17 vCPU-hours."]}}